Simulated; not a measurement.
{"formula": "TiCuSn", "space_group": "P6_3mc", "property": "thermal expansion", "method": {"name": "the quasi-harmonic approximation to first order (Grüneisen's relation), by finite displacements in r²SCAN", "program": "The DFT code for the forces and stresses, with our own scripts for the phonons and their sums", "known_error": "In our test of r²SCAN on 24 metals, mostly elements, the mean coefficient near 300 K was typically 10% from the measured one, and nine in ten were within 27%, while along an axis r²SCAN and PBEsol differed by up to 7 × 10⁻⁶/K in seven metals, and by 17 in a layered one."}, "notes": ["The phonons are frozen waves at 8 special wavevectors, in supercells of up to 36 atoms, with the crystal pulled and pushed by up to 0.8%.", "The modes and the stiffness are kept as at 0 K, so above 300 K a real crystal's coefficient usually rises further than these do.", "The full quasi-harmonic approximation, which lets the crystal soften as it swells and here, as a simplification, takes each frequency as a straight line in the strain, is no surer than the first order.", "The listed modes are at the volume of 0 K, and their Grüneisen parameters are for pressure from all sides. A single mode's is less sure than a group's, above all at a low frequency.", "In a metal the axes are much less sure than their mean.", "Left out are defects, melting and other changes of phase, and any anharmonicity beyond the modes' shift with strain.", "The spins are held in their order of 0 K at every temperature, so the change of volume as that order is lost, as in Invar, is left out too, as is their heat capacity.", "Heat's excitation of an ion's low-lying d or f levels isn't calculated, so where such levels are unequally filled the axes can be far off.", "In our test of r²SCAN on magnetic metals, the mean coefficient was 1% too high for Fe, 18% too high for Co, 19% too low for Ni (against values from memory), and 2.4 times the measured one for Cr, which is near its Néel point.", "A mean coefficient is over the directions, and at one temperature unless a range is named. The bulk moduli are Reuss's bound. Those at 0 and 300 K are the static lattice's at those temperatures' volumes, so they have only the softening that comes from swelling. The modes are grouped by frequency, and their Grüneisen parameters are weighted by heat capacity. Those, the thermal pressures and any compliances are at the volume of 0 K with zero-point motion, and the mean coefficient is the thermal pressure over three times the modulus there.", "Wavevectors q are in the reciprocal axes of the conventional cell.", "The values leave out spin–orbit coupling."], "caution": "Some of these results are doubtful; see the notes after them.", "values": {"mean_linear_expansion_at_300_K_1e-6_per_K": 8.1, "expansion_by_axis_at_300_K_1e-6_per_K": {"a": 17.1, "b": 17.1, "c": -9.8}, "thermal_pressure_by_axis_at_300_K_MPa_per_K": {"a": 4.5, "b": 4.5, "c": 1.3}, "compliances_at_0_K_per_TPa": {"S11 + S12": 4.82, "S13": -3.34, "S33": 15.2}, "mean_linear_expansion_by_temperature_1e-6_per_K": {"100 K": 4.4, "200 K": 7.3, "300 K": 8.1, "400 K": 8.4, "500 K": 8.6, "700 K": 8.9, "1000 K": 9.1, "1300 K": null}, "mean_linear_expansion_from_300_to_1000_K_1e-6_per_K": 8.8, "fully_quasi_harmonic_expansion_at_300_K_1e-6_per_K": 8.5, "electrons_part_of_expansion_1e-6_per_K": 0.1, "mean_gruneisen_parameter_at_300_K": 0.9, "mean_frequency_by_third_of_the_modes_cm-1": {"lowest": 87, "middle": 167, "highest": 223}, "gruneisen_parameter_by_third_of_the_modes": {"lowest": 0.0, "middle": 1.1, "highest": 1.6}, "part_of_mean_expansion_by_third_of_the_modes_1e-6_per_K": {"lowest": 0.0, "middle": 3.4, "highest": 4.6}, "thermal_pressure_at_300_K_MPa_per_K": 2.1, "zero_point_swelling_percent_of_volume": 0.38, "volume_at_300_K_Å3_per_atom": 16.93, "density_at_300_K_g_per_cm3": 7.52, "static_bulk_modulus_GPa": 88, "bulk_modulus_at_0_K_GPa": 87, "bulk_modulus_at_300_K_GPa": 84, "heat_capacity_at_constant_pressure_at_300_K_J_per_K_mol_atoms": 24.1, "specific_heat_at_300_K_J_per_g_K": 0.315, "electrons_part_of_heat_capacity_J_per_K_mol_atoms": 0.4, "calculated_wavevectors": [{"at": "q = (1/6, 0, 0)", "percent_of_zone": 7.4, "modes_as_cm-1_and_gruneisen_parameter": [[38, 0.8], [41, 0.9], [73, 1.3], [84, -1.7], [98, 1.6], [106, -4.1], [110, -0.5], [149, -0.8], [174, 1.73], [184, 2.13], [187, 1.42], [196, 2.64], [214, 1.85], [215, 1.71], [218, 1.71], [219, 1.53], [233, 1.52], [240, 1.5]]}, {"at": "q = (1/6, 0, 1/3)", "percent_of_zone": 14.8, "modes_as_cm-1_and_gruneisen_parameter": [[44, -0.2], [61, 1.5], [73, -0.5], [89, 1.7], [93, 0.8], [108, 0.2], [127, -2.4], [146, -0.9], [187, 1.98], [188, 2.13], [191, 1.98], [200, 1.74], [205, 1.69], [208, 2.51], [227, 1.74], [228, 1.63], [232, 1.57], [237, 1.55]]}, {"at": "M", "percent_of_zone": 3.7, "modes_as_cm-1_and_gruneisen_parameter": [[72, -0.7], [78, -0.6], [84, 1.7], [89, 0.9], [107, -0.1], [110, -4.0], [143, -0.1], [145, 1.5], [161, 2.0], [170, 1.29], [176, 1.76], [193, 1.91], [198, 1.04], [212, 2.15], [218, 2.25], [225, 0.88], [228, 1.18], [252, 1.75]]}, {"at": "q = (1/2, 0, 1/3)", "percent_of_zone": 7.4, "modes_as_cm-1_and_gruneisen_parameter": [[68, -0.1], [69, -1.4], [85, 1.6], [88, 1.2], [115, -0.1], [118, -1.6], [145, 0.7], [147, -0.1], [169, 1.8], [176, 2.05], [178, 2.02], [193, 1.69], [201, 1.03], [204, 2.05], [219, 1.0], [219, 2.53], [238, 1.58], [248, 1.71]]}, {"at": "q = (1/6, 1/6, 0)", "percent_of_zone": 7.4, "modes_as_cm-1_and_gruneisen_parameter": [[61, 0.3], [61, 0.8], [82, -1.1], [93, 1.1], [105, -2.8], [119, 1.0], [125, -0.1], [135, -1.6], [171, 1.89], [175, 1.42], [175, 1.47], [189, 2.76], [202, 1.87], [219, 1.71], [221, 1.18], [227, 1.53], [236, 1.62], [239, 1.46]]}, {"at": "q = (1/6, 1/6, 1/3)", "percent_of_zone": 14.8, "modes_as_cm-1_and_gruneisen_parameter": [[55, -0.5], [69, -0.2], [72, 0.9], [88, 1.2], [122, -0.3], [123, 0.2], [128, -0.5], [137, -0.9], [174, 1.91], [175, 2.11], [188, 1.72], [199, 2.16], [200, 1.61], [208, 1.83], [225, 1.49], [231, 1.78], [237, 1.61], [239, 1.6]]}, {"at": "q = (1/3, 1/6, 0)", "percent_of_zone": 14.8, "modes_as_cm-1_and_gruneisen_parameter": [[73, -0.5], [76, 0.6], [81, 0.1], [90, 1.1], [108, -1.0], [113, -2.4], [137, -0.1], [145, 0.1], [162, 1.8], [170, 2.45], [177, 1.78], [189, 1.36], [194, 2.17], [219, 1.43], [223, 1.35], [225, 0.94], [230, 1.82], [244, 1.71]]}, {"at": "q = (1/3, 1/6, 1/3)", "percent_of_zone": 29.6, "modes_as_cm-1_and_gruneisen_parameter": [[67, -0.4], [70, -0.9], [81, 1.2], [87, 1.0], [118, -0.2], [121, -1.2], [142, 0.0], [145, -0.2], [163, 2.0], [171, 2.17], [184, 2.07], [191, 1.66], [199, 1.51], [211, 1.29], [221, 1.46], [225, 1.69], [237, 1.79], [242, 1.67]]}]}, "structure": {"cell": {"a": 4.367, "c": 6.098}, "sites": [["Ti", "2a", 0, 0, 0], ["Cu", "2b", "1/3", "2/3", 0.2008], ["Sn", "2b", "1/3", "2/3", 0.7568]], "relaxed_in": "r²SCAN", "starting_structure": "a calculated one from the Materials Project"}, "ground_state": {"method": "r²SCAN", "program": "dft", "energy_above_hull_meV_per_atom": 8, "magnetic_order": "antiferromagnetic", "kind_of_order_is_decided_in_this_method": false}, "notes_on_the_results": {"notes": ["As a check, a set that samples the zone more coarsely (4 special wavevectors, in supercells of up to 24 atoms) gives a mean coefficient of 8.0 × 10⁻⁶/K and a mean Grüneisen parameter of 0.89, both at 300 K. Along an axis the two sets' coefficients differ by up to 0.3 × 10⁻⁶/K. Both sets were chosen by the learned potential PET-OMat, which gives 8.9 × 10⁻⁶/K for the mean coefficient at 300 K, on a structure that the potential relaxed and DFT didn't.", "By 1300 K its length along an axis has changed by over 1.7%, beyond which this first-order theory isn't trusted. At face value, and if the crystal stays solid, its mean coefficient is 9.2 × 10⁻⁶/K at 1300 K, which isn't counted as a result.", "In the coarser set of wavevectors, the Grüneisen parameters of the groups of modes differ by up to 0.08, and their mean frequencies by up to 1%.", "Modes with a negative Grüneisen parameter cancel 19% of what the rest adds to the mean coefficient. In the coarser set that share is 18%.", "In DFT the crystal has no imaginary mode at the wavevectors that were calculated for these numbers, near the volume that zero-point motion gives it. The electrons are smeared by 0.25 eV, which can hide an instability that comes from states near the Fermi level. The crystal is stable throughout the zone in the learned potential PET-OMat, on a structure that the potential relaxed and DFT didn't.", "A separate calculation of its harmonic spectrum, by frozen waves, found no imaginary mode at its own wavevectors.", "The remaining notes are on the crystal's structure and ground state.", "The magnetic order is undecided, since the lowest states are too close to rank with confidence. Only some starts reach its moments, and DFT often gives such a metal moments that the real one lacks, so this one's may not be real."]}, "run_times": {"this_property": ["The learned potential PET-OMat, relaxation, and quasi-harmonic phonons in supercells (6-atom unit cell): 44 s on 4 vCPUs (Intel Xeon).", "r²SCAN single point, 398 runs (spin-polarised): from 18 s (12 atoms, 144 k-points) to 11 min (36 atoms, 60 k-points) on 16 vCPUs, summing to 23 h.", "Together these used 371 vCPU-hours."]}}